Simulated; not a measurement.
{"material": "amorphous Al₅₆Ca₄₄ oxynitride with 14% N", "family": "silicate glasses and oxynitrides", "design": {"base": "Al", "second": "Ca", "second_percent": 44, "third": null, "third_percent": 0, "fourth": null, "fourth_percent": 0, "nitrogen": 14}, "nominal_atomic_percent": {"Al": 25.5, "Ca": 20.03, "N": 7.63, "O": 46.84}, "method": "One cell of this glass, which learned potentials quenched from the melt and DFT then relaxed. One cell's values scatter about the glass's. Springs kept the hot anions from pairing. So fast a quench leaves more disorder than a real glass has, and the composition may really crystallise or unmix. VASP then calculated the cells in r²SCAN+rVV10 at one k-point, without spin. A cell counts as relaxed if no force is over 0.15 eV/Å. A learned potential proposes how the ions follow a strain or a field, and directions in which it slides are pinned. That can leave one cell's modulus a fifth too high. The moduli are Voigt's averages, an upper bound. Neighbours are counted within 1.32 times the cation's usual distance to its three nearest anions, and their means are over the cations. The mean bond length averages each kind of bond's median. The formation energy is from the elements' crystals and molecules, whose runs had their own cutoff and k-meshes, with no correction. The electrons' responses are plain r²SCAN's. The spectrum is of independent electrons on a finer mesh, with the empty bands raised by HSE06's shift. Tauc's line is fitted where α is 30,000 to 200,000 per cm, and no gap is given where it ends well below the cells' lowest transitions. The index is at 633 nm, from ε∞ in a finite field, with that spectrum's dispersion.", "check_against_measurements": {"summary": "Against measurements on dense films and bulk glasses of oxides and oxynitrides, this method's mean error, and its root-mean-square error in a change, were: density 1% low and 5% (45 cases); Young's modulus 18% low and 21% (29 cases); index 1% high and 3% (34 cases); dielectric constant κ 3% low and 37% (76 cases); Tauc gap 13% low and 23% (31 cases, and 1 with no value). Over amorphous materials of all sorts, they were 1% high and 2% for 50 bond lengths, and 1% high and 13% for 53 coordination numbers. No formation energy or thermal conductivity was compared.", "properties": {"density": {"bar": "met", "least_change_taken_as_resolved": "12%"}, "Young's modulus": {"bar": "missed, with an error in a change of 21% (23% among films), against a bar of 11% and 64% for predicting no change", "least_change_taken_as_resolved": "26%"}, "refractive index": {"bar": "missed, with an error in a change of 4.1% among films, against a bar of 3.5% and 19% for predicting no change", "least_change_taken_as_resolved": "7%"}, "dielectric constant κ": {"bar": "missed, with an error in a change of 37% (45% among films), against a bar of 15% and 90% for predicting no change", "least_change_taken_as_resolved": "57%"}, "Tauc gap": {"bar": "missed, with an error in a change of 23%, against a bar of 9% and 39% for predicting no change", "least_change_taken_as_resolved": "26%"}, "mean bond length": {"bar": "missed, with an error in a change of 2.7% among films, against a bar of 2% and 22% for predicting no change", "least_change_taken_as_resolved": "4%"}, "mean coordination number": {"bar": "missed, with an error in a change of 13% (15% among films), against a bar of 10% and 69% for predicting no change", "least_change_taken_as_resolved": "17%"}}}, "atoms_in_the_cell": {"Al": 26, "Ca": 20, "N": 8, "O": 47}, "density_g_per_cm3": 2.861, "youngs_modulus_gpa": 86.221, "mean_coordination": 4.761, "mean_bond_length_angstrom": 2.105, "formation_energy_ev_per_atom": -2.93, "bulk_modulus_gpa": 77.942, "shear_modulus_gpa": 32.768, "failures": [], "structure_from_the_learned_potential": {"cubic_cell_side_angstrom": 11.119, "positions_angstrom": {"Al": [[0.707, 0.892, 4.991], [2.613, 3.068, 0.581], [1.233, 8.877, 5.29], [6.727, 4.474, 4.806], [8.75, 0.88, 4.29], [10.159, 8.159, 7.422], [5.45, 4.295, 1.504], [10.781, 3.339, 9.144], [1.961, 5.152, 9.273], [4.188, 6.645, 8.033], [8.019, 10.271, 6.008], [8.235, 2.74, 6.828], [4.081, 5.54, 5.31], [10.964, 6.36, 3.357], [3.594, 11.101, 4.462], [8.879, 5.951, 5.259], [4.965, 7.025, 2.194], [9.811, 3.499, 4.086], [4.678, 9.177, 9.684], [7.759, 3.135, 2.107], [2.42, 0.875, 7.591], [2.876, 7.793, 3.667], [10.627, 4.366, 1.193], [1.332, 0.632, 10.314], [7.73, 0.452, 1.016], [6.229, 6.594, 10.502]], "Ca": [[1.673, 3.403, 3.539], [8.494, 8.641, 2.743], [0.957, 5.701, 6.297], [5.731, 0.773, 6.832], [10.658, 1.475, 1.48], [10.259, 6.395, 10.3], [10.398, 0.6, 7.623], [5.943, 7.999, 4.851], [4.701, 3.845, 8.711], [3.521, 2.624, 5.791], [8.077, 2.998, 10.059], [4.508, 0.807, 10.147], [2.32, 5.997, 0.971], [1.441, 8.7, 9.332], [8.161, 9.031, 9.886], [7.508, 5.651, 7.815], [4.16, 9.306, 6.811], [2.434, 10.181, 1.596], [5.246, 1.571, 2.634], [5.522, 9.685, 1.32]], "N": [[10.421, 1.737, 4.113], [1.152, 7.382, 4.079], [3.043, 9.246, 4.739], [1.1, 3.556, 1.394], [8.157, 1.033, 6.125], [8.466, 3.989, 5.368], [9.374, 3.752, 2.319], [5.258, 5.929, 0.81]], "O": [[5.276, 10.442, 8.649], [4.19, 10.795, 2.769], [10.047, 4.146, 10.588], [4.932, 1.274, 4.771], [7.768, 1.374, 2.712], [2.663, 1.41, 0.068], [1.79, 10.901, 8.806], [2.213, 1.202, 4.089], [9.367, 6.891, 3.872], [6.895, 3.286, 7.971], [2.953, 4.191, 10.365], [0.76, 8.125, 6.902], [3.717, 1.999, 8.121], [8.053, 9.857, 0.936], [3.392, 0.151, 6.353], [6.286, 8.046, 2.675], [5.224, 4.252, 5.678], [0.611, 10.766, 0.421], [10.982, 6.116, 1.563], [4.478, 6.947, 6.348], [10.27, 8.287, 9.187], [6.365, 9.718, 6.14], [6.048, 0.626, 0.628], [0.324, 1.82, 9.573], [9.487, 2.792, 8.09], [8.506, 10.225, 4.284], [9.501, 6.59, 6.804], [9.096, 9.556, 7.206], [1.109, 1.603, 6.623], [7.937, 6.497, 10.0], [3.648, 8.136, 8.709], [10.998, 4.817, 4.373], [3.719, 9.887, 10.924], [2.619, 4.631, 5.173], [6.006, 8.349, 10.454], [3.958, 3.381, 1.757], [0.533, 4.646, 8.421], [6.428, 3.996, 3.095], [4.255, 6.469, 3.783], [3.048, 5.361, 7.923], [8.862, 1.382, 0.141], [5.544, 5.987, 8.923], [6.71, 3.38, 0.678], [7.11, 6.168, 5.346], [1.484, 6.576, 10.169], [0.317, 10.36, 5.346], [3.375, 7.898, 1.941]]}}, "structure_relaxed_by_dft": {"cubic_cell_side_angstrom": 11.117, "positions_angstrom": {"Al": [[0.697, 0.883, 4.989], [2.613, 3.089, 0.572], [1.246, 8.859, 5.268], [6.726, 4.465, 4.819], [8.751, 0.864, 4.286], [10.168, 8.17, 7.421], [5.456, 4.286, 1.506], [10.767, 3.339, 9.157], [1.961, 5.148, 9.271], [4.176, 6.657, 8.024], [8.021, 10.267, 6.015], [8.244, 2.742, 6.825], [4.093, 5.532, 5.307], [10.957, 6.354, 3.363], [3.586, 11.087, 4.45], [8.861, 5.954, 5.276], [4.981, 7.009, 2.186], [9.814, 3.498, 4.086], [4.662, 9.193, 9.682], [7.751, 3.129, 2.122], [2.422, 0.878, 7.587], [2.896, 7.772, 3.658], [10.604, 4.379, 1.19], [1.342, 0.632, 10.322], [7.739, 0.44, 1.022], [6.224, 6.612, 10.494]], "Ca": [[1.67, 3.395, 3.531], [8.496, 8.61, 2.734], [0.976, 5.686, 6.298], [5.734, 0.767, 6.833], [10.666, 1.482, 1.449], [10.24, 6.426, 10.327], [10.408, 0.596, 7.669], [5.928, 8.008, 4.846], [4.699, 3.859, 8.654], [3.523, 2.608, 5.77], [8.059, 2.981, 10.063], [4.524, 0.834, 10.158], [2.262, 6.008, 0.996], [1.448, 8.691, 9.321], [8.175, 9.034, 9.913], [7.506, 5.679, 7.826], [4.152, 9.311, 6.81], [2.422, 10.145, 1.617], [5.244, 1.569, 2.626], [5.501, 9.682, 1.323]], "N": [[10.412, 1.732, 4.111], [1.169, 7.373, 4.053], [3.065, 9.232, 4.72], [1.097, 3.593, 1.38], [8.146, 1.035, 6.115], [8.476, 3.996, 5.377], [9.368, 3.75, 2.324], [5.296, 5.92, 0.809]], "O": [[5.249, 10.466, 8.647], [4.176, 10.807, 2.749], [10.019, 4.165, 10.583], [4.935, 1.257, 4.761], [7.775, 1.363, 2.711], [2.668, 1.429, 0.06], [1.773, 10.908, 8.803], [2.205, 1.206, 4.088], [9.367, 6.882, 3.893], [6.903, 3.29, 7.965], [2.978, 4.193, 10.346], [0.768, 8.112, 6.886], [3.719, 2.001, 8.111], [8.065, 9.843, 0.952], [3.387, 0.156, 6.342], [6.285, 8.052, 2.675], [5.228, 4.239, 5.704], [0.62, 10.764, 0.439], [10.95, 6.132, 1.561], [4.466, 6.95, 6.336], [10.285, 8.299, 9.185], [6.366, 9.706, 6.158], [6.058, 0.607, 0.622], [0.306, 1.82, 9.617], [9.484, 2.768, 8.096], [8.504, 10.207, 4.287], [9.48, 6.61, 6.815], [9.107, 9.576, 7.222], [1.099, 1.587, 6.624], [7.935, 6.545, 9.984], [3.642, 8.15, 8.701], [11.014, 4.806, 4.365], [3.699, 9.909, 10.921], [2.63, 4.618, 5.16], [5.993, 8.366, 10.451], [3.959, 3.379, 1.752], [0.536, 4.627, 8.416], [6.422, 3.977, 3.109], [4.273, 6.447, 3.772], [3.035, 5.372, 7.908], [8.867, 1.358, 0.122], [5.539, 6.007, 8.915], [6.703, 3.337, 0.694], [7.09, 6.167, 5.342], [1.473, 6.572, 10.169], [0.333, 10.342, 5.322], [3.399, 7.89, 1.934]]}}, "run_times": ["melt and quench on the learned potential PET-MAD-S 1.6 (with VASP's single points, to correct its pressure), 6 runs (99 to 103 atoms): 5,976 to 7,716 s each on 4 vCPUs (AMD EPYC).", "r²SCAN+rVV10 relaxation in VASP, 6 runs (99 to 103 atoms): 236 to 576 s each on 16 vCPUs (AMD EPYC, Intel Xeon).", "r²SCAN response to a field in VASP, 4 runs (99 to 103 atoms): 866 to 1,781 s each on 16 vCPUs (AMD EPYC).", "r²SCAN+rVV10 force constants in VASP, 4 runs (99 to 103 atoms): 300 to 834 s each on 16 vCPUs (AMD EPYC).", "r²SCAN+rVV10 elastic constants in VASP, 6 runs (99 to 103 atoms): 644 to 1,561 s each on 16 vCPUs (AMD EPYC, Intel Xeon).", "HSE06 levels in VASP, 4 runs (99 to 103 atoms): 137 to 225 s each on 16 vCPUs (AMD EPYC, Intel Xeon).", "r²SCAN optical spectrum in VASP, 4 runs (99 to 103 atoms): 651 to 808 s each on 16 vCPUs (AMD EPYC, Intel Xeon)."]}